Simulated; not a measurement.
{"formula": "Ni5P2", "space_group": "Ibam", "property": "optical response and colour of a metal", "method": {"name": "r²SCAN", "program": "dft", "known_error": "In our tests on 21 metals, its reflectance near 633 nm missed the measured one by 4 percentage points in the median, but by 19 to 28 in copper, TiN and AuAl₂, and in an earlier test by 38 in VN."}, "notes": ["The spectrum is that of independent particles, without local fields or spin–orbit coupling. The free electrons' damping isn't calculated, but taken as 0.1 eV. The transitions between bands are smeared by 0.1 eV, and their lifetimes, which would smooth peaks and dips, are left out.", "A reflectance is a flat surface's at normal incidence, and the colour is that of its mirror reflection in daylight. They and ε are means over polarisations. The film is free-standing and has that mean ε, and the sunlight is AM1.5G. The sphere is far smaller than the wavelength, and a value for a range is a mean over photon energy.", "The lowest plasmon is taken as the first energy at which ε₁ rises through zero with an ε₂ under 2, or under 5 if that zero is sharp. The strongest peak of energy loss can lie far higher. Over 8 eV ε₁ often grazes zero, so the plasmon can be many eV wide, and another zero could have counted. Its energy hasn't been tested against measurement.", "The remaining notes are on the crystal's structure and ground state.", "Another structure of this formula, one from the Materials Project in space group P6_3cm, lies 11 meV per atom below the crystal."], "values": {"unscreened_plasma_energy_of_free_electrons_eV": 3.48, "least_unscreened_plasma_energy_over_polarisations_eV": 2.96, "polarisation_of_plasmon_and_onset": "along a", "lowest_plasmon_eV": 20.79, "interband_onset_eV": null, "reflectance_percent": {"450 nm": 46, "550 nm": 55, "633 nm": 58, "650 nm": 59}, "permittivity_at_633_nm": {"ε1": -4.4, "ε2": 20}, "interband_ε2": {"0.5 eV": 50, "0.75 eV": 39, "1 eV": 41, "1.25 eV": 34, "1.5 eV": 27, "2 eV": 19, "3 eV": 9.1, "5 eV": 7.2}, "plasmonic_quality_−ε1/ε2_at_633_nm": 0.23, "colour_CIELAB": {"L*": 79, "a*": -1, "b*": 9, "C*": 9}, "sunlight_absorbed_by_an_opaque_piece_percent": 42, "daylight_through_a_10_nm_film_percent": 27, "width_of_hyperbolic_range_eV": 0.0, "absorption_of_a_small_sphere_in_water_um2_per_um3": {"400 to 700 nm": 20, "700 to 1350 nm": 4.8}, "mean_interband_ε2_from_800_to_2500_nm": 37}, "structure": {"cell": {"a": 5.567, "b": 11.037, "c": 4.83}, "sites": [["Ni", "4a", 0, 0, 0.25], ["Ni", "8g", 0, 0.2286, 0.25], ["Ni", "8j", 0.1447, 0.4142, 0], ["P", "8j", 0.2408, 0.6209, 0]], "relaxed_in": "r²SCAN", "starting_structure": "a guess, made by putting other elements into another crystal's structure, and relaxing or resizing it with learned potentials"}, "ground_state": {"method": "r²SCAN", "program": "dft", "energy_above_hull_meV_per_atom": 27, "magnetic_order": "none"}, "notes_on_the_results": {"notes": ["The free electrons' plasma energy is 3.48 eV (4.0 along a, 3.4 along b and 3.0 along c). The plasmon is given for light polarised along a, where the crystal conducts best. That polarisation's ε₁ first rises through zero at 0.69 eV, but with an ε₂ of 42 that is too damped to count as a plasmon. The lowest zero that is sharp, or has little loss, is the plasmon at 20.79 eV.", "Up to 8 eV, the mean ε₂ of the transitions between bands has a local peak of 7.4 at 6.8 eV. For light polarised along a, the ε₂ of the transitions between bands is already over 1 at 0.3 eV, the lowest energy that is looked at, so no onset is given. A clear window, in which it stays under 1 just above the plasmon, is looked for only where the plasmon lies under 5 eV.", "At 633 nm, by axis, ε is −8.5 + 20i along a, 0.44 + 19i along b and −5.2 + 20i along c. Depending on the polarisation, it reflects 63% along a, 52% along b and 59% along c, a contrast of 11 points.", "The absorption of a small sphere of it in water has no strong, clear peak between 0.5 and 5 eV, but rises to 61 μm² per μm³ by 5 eV. The sphere's plasmon needs ε₁ near −3.5 and a small ε₂.", "From 4.61 eV to 5.15 eV, ε₁ is negative for one polarisation and positive for another, and that is the widest of several such stretches. But to count as hyperbolic it has to be larger in size than ε₂ in both, and no such range is 0.05 eV wide. Within that stretch it comes nearest at 4.73 eV, where ε is −0.55 + 9.2i along a, 0.65 + 8.8i along b and −0.61 + 8.4i along c."]}, "run_times": {"this_property": ["r²SCAN single point with independent-particle optics (14 atoms, 432 k-points, 202 bands, k·p interpolation between the k-points): 4.5 min on 4 vCPUs (Intel Xeon)."]}}